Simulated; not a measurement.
{"formula": "PtHg2", "space_group": "P4/mmm", "property": "sound speeds, the Debye temperature, and rough estimates of the thermal conductivity", "method": {"name": "Christoffel's equation for sound, starting from the crystal as relaxed in r²SCAN", "program": "dft", "run_in": "r²SCAN", "by_quantity": ["Debye temperature, longitudinal speed of sound, transverse speed of sound: r²SCAN, from the elastic constants"], "in_general": "The elastic constants, from strained cells in the ground state's own method, give the speeds and the Debye temperature. Cahill's model gives the conductivity of a glass, and Slack's formula a rough one for the crystal, with no scattering calculated and the anharmonicity guessed from Poisson's ratio. In our test on 51 measured crystals, with r²SCAN's elastic constants, Slack's was typically off by a factor of 2.6, either way. The ground state's own program gives the stresses. Our own scripts fit the elastic constants to them, and apply the published formulas."}, "structure": {"cell": {"a": 4.765, "c": 2.951}, "sites": [["Pt", "1a", 0, 0, 0], ["Hg", "2e", 0, 0.5, 0.5]], "relaxed_in": "r²SCAN", "starting_structure": "a measured one from the Crystallography Open Database"}, "values": {"longitudinal_sound_speed_of_a_polycrystal_in_km/s": 3.06, "shear_sound_speed_of_a_polycrystal_in_km/s": 1.4, "Debye_mean_of_the_sound_speeds_in_km/s": 1.54, "highest_sound_speed_in_any_direction_in_km/s": 3.74, "lowest_sound_speed_in_any_direction_in_km/s": 0.82, "acoustic_impedance_of_a_polycrystal_in_MRayl": 45.2, "Debye_temperature_from_the_elastic_constants_in_K": 163, "least_lattice_thermal_conductivity_at_300_K_by_Cahill's_model_in_W/(m_K)": 0.4, "lattice_thermal_conductivity_at_300_K_by_Slack's_formula_in_W/(m_K)": null}, "notes_on_the_results": {"notes": ["Sound, from the elastic constants by the DFT code's r²SCAN: in a polycrystal 3.06 km/s lengthwise and 1.40 in shear, from a bulk modulus of 99.9 GPa, a shear modulus of 28.9 GPa and a density of 14.78 g/cm³. Its acoustic impedance is 45.2 MRayl.", "The three waves' speeds in km/s are 3.23, 1.40 and 0.82 along a; 3.74, 1.40 and 1.40 along c. Over all directions they range from 0.82 to 3.74.", "Debye temperature: 163 K, from a mean speed of 1.54 km/s, which is over the single crystal's directions and weights the slowest waves most.", "Cahill's model gives 0.40 W/(m K) at 300 K for the conductivity that its lattice would have as a glass, which is roughly the least that it could have.", "In r²SCAN it is a metal, whose electrons carry and scatter heat, so Slack's estimate is left out."]}, "run_times": {"this_calculation": ["r²SCAN relaxation in a fixed cell for the elastic constants, 4 runs (3 atoms, 6,400 k-points, 1 step): 11 to 35 s each on 16 vCPUs (AMD EPYC), summing to 87 s."]}}